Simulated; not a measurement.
{"formula": "TlNiPuF6", "space_group": "P-31c", "property": "band gap", "method": {"name": "HSE06, without phonons or spin–orbit coupling", "program": "dft", "known_error": "We have no test on such magnets, and in our tests on four magnetic dioxides of actinides HSE06 missed the measured gap by 0.3 eV on average."}, "notes": ["Spin–orbit coupling, which is left out, may narrow this gap.", "In our tests on 202 insulators with thallium, it took 0.15 eV off the gap in the median, and up to 1.0.", "HSE06's band edges were sought on its k-mesh, at points where the ground state's bands lie at or near their edges, and where its own levels pointed to a narrower gap. So a place that symmetry doesn't fix is usually taken from those bands, and is only rough.", "Excitations within a partly filled d shell can absorb light far below this gap.", "Coordinates of k are in the reciprocal axes of the conventional cell.", "The remaining notes are on the crystal's structure and ground state.", "A partly filled 5f shell has several states in r²SCAN, and a calculation can end in one that is up to 0.1 eV per atom above the lowest, with another gap and another ranking of the magnetic orders.", "r²SCAN puts the filled 5f levels of plutonium too high and the empty ones too low, so the real gap may be much wider than r²SCAN's, as it was by 1.5 to 2 eV in our tests of three dioxides.", "r²SCAN+U can choose the wrong magnetic order, or give one to a crystal that really has none."], "caution": "The crystal's structure or ground state is in some doubt; see the notes after the results.", "structure": {"cell": {"a": 5.855, "c": 11.311}, "sites": [["Tl", "2b", 0, 0, 0], ["Ni", "2c", "1/3", "2/3", 0.25], ["Pu", "2d", "2/3", "1/3", 0.25], ["F", "12i", 0.0352, 0.3917, 0.1512]], "relaxed_in": "r²SCAN+U (U = 2.4 eV on Ni)", "starting_structure": "a calculated one from the Alexandria database"}, "values": {"band_gap_eV": 3.86, "gap_type": "direct", "valence_top_at": "near k = (0.26, 0.22, 0.16)", "conduction_bottom_at": "near k = (0.26, 0.22, 0.16)", "least_direct_gap_eV": 3.86, "band_gap_with_spin_orbit_eV": null, "sizes_of_the_largest_moments_within_atomic_spheres_μB": {"Pu": 4.39, "Ni": 1.76}}, "ground_state": {"method": "r²SCAN+U", "program": "dft", "energy_above_hull_meV_per_atom": 139, "band_gap_eV": 1.29, "band_gap_with_spin_orbit_eV": 1.13, "magnetic_order": "antiferromagnetic", "kind_of_order_is_decided_in_this_method": false}, "notes_on_the_results": {"notes": ["The valence bands are as high at M, to within 0.01 eV.", "HSE06 with spin–orbit coupling isn't set up here for magnets. The change that the coupling makes in r²SCAN+U would leave a gap of 3.70 eV, but what it does to this partly filled shell there needn't hold in HSE06.", "The remaining notes are on the crystal's structure and ground state.", "The ground state's moments on plutonium are the spins alone, without the orbital moments that spin–orbit coupling brings. The real moments on plutonium, and their order, may be quite different, or they may vanish.", "The magnetic order is undecided, since the lowest states are too close to rank with confidence.", "A distortion to a lower symmetry shifts atoms by up to 0.03 Å, which is averaged out in the structure that is given."]}, "run_times": {"this_property": ["HSE06 single point with band energies, 2 runs (18 atoms, 24 k-points, bands at 6 k-points, spin-polarised): 14 to 15 min each on 16 vCPUs (Intel Xeon).", "PBEsol+U single point, 2 runs (18 atoms, 12 k-points, spin-polarised): 28 to 76 s each on 4 vCPUs (Intel Xeon).", "PBEsol+U search for the lowest filling of the orbitals (18 atoms, 12 k-points, spin-polarised, light settings): 3.6 min on 4 vCPUs (Intel Xeon).", "Together these used 8.0 vCPU-hours."]}}